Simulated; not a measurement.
{"formula": "CoNi6Rh", "space_group": "P4/mmm", "property": "optical response and colour of a metal", "method": {"name": "r²SCAN", "program": "dft", "known_error": "In our tests on 21 metals, its reflectance near 633 nm missed the measured one by 4 percentage points in the median, but by 19 to 28 in copper, TiN and AuAl₂, and in an earlier test by 38 in VN."}, "notes": ["The spectrum is that of independent particles, without local fields or spin–orbit coupling. The free electrons' damping isn't calculated, but taken as 0.1 eV. The transitions between bands are smeared by 0.1 eV, and their lifetimes, which would smooth peaks and dips, are left out.", "A reflectance is a flat surface's at normal incidence, and the colour is that of its mirror reflection in daylight. They and ε are means over polarisations. The film is free-standing and has that mean ε, and the sunlight is AM1.5G. The sphere is far smaller than the wavelength, and a value for a range is a mean over photon energy.", "These are the figures of the magnetic order that is given, and can change much with that order. The plasma energy and colour can be far off if the moments are false.", "The lowest plasmon is taken as the first energy at which ε₁ rises through zero with an ε₂ under 2, or under 5 if that zero is sharp.", "The remaining notes are on the crystal's structure and ground state.", "r²SCAN puts the magnetic metals Cr, Fe and Co too low in energy beside many of their compounds, so one that has been made can seem unstable, most of all where that element is among its competing phases.", "r²SCAN can give a metal moments that are too large, or that the real one lacks, and can choose the wrong order."], "caution": "The crystal's structure or ground state is in some doubt; see the notes after the results.", "values": {"unscreened_plasma_energy_of_free_electrons_eV": 6.12, "least_unscreened_plasma_energy_over_polarisations_eV": 6.07, "polarisation_of_plasmon_and_onset": "none, as they are those of the mean ε", "lowest_plasmon_eV": null, "interband_onset_eV": null, "reflectance_percent": {"450 nm": 69, "550 nm": 68, "633 nm": 70, "650 nm": 69}, "permittivity_at_633_nm": {"ε1": -15, "ε2": 27}, "interband_ε2": {"0.5 eV": 62, "0.75 eV": 40, "1 eV": 38, "1.25 eV": 42, "1.5 eV": 33, "2 eV": 26, "3 eV": 13, "5 eV": 4.4}, "plasmonic_quality_−ε1/ε2_at_633_nm": 0.53, "colour_CIELAB": {"L*": 86, "a*": 1, "b*": 0, "C*": 1}, "sunlight_absorbed_by_an_opaque_piece_percent": 27, "daylight_through_a_10_nm_film_percent": 17, "width_of_hyperbolic_range_eV": 0.0, "absorption_of_a_small_sphere_in_water_um2_per_um3": {"400 to 700 nm": 12, "700 to 1350 nm": 3.3}, "mean_interband_ε2_from_800_to_2500_nm": 40}, "structure": {"cell": {"a": 3.564, "c": 6.979}, "sites": [["Co", "1a", 0, 0, 0], ["Ni", "1c", 0.5, 0.5, 0], ["Ni", "1d", 0.5, 0.5, 0.5], ["Ni", "4i", 0, 0.5, 0.2406], ["Rh", "1b", 0, 0, 0.5]], "relaxed_in": "r²SCAN", "starting_structure": "a calculated one from the Alexandria database"}, "ground_state": {"method": "r²SCAN", "program": "dft", "energy_above_hull_meV_per_atom": 18, "magnetic_order": "ferromagnetic"}, "notes_on_the_results": {"notes": ["The mean ε₁ first rises through zero at 8.82 eV, but with an ε₂ of 2.6 that is too damped to count as a plasmon. With such a loss a zero counts only if its width is under a fifth of its energy, and this one's width is more than that energy. The mean ε has no plasmon up to 24 eV.", "Up to 8 eV, the mean ε₂ of the transitions between bands has a local peak of 5.8 at 6.3 eV. It is already over 1 at 0.3 eV, the lowest energy that is looked at, so no onset is given.", "At 633 nm, depending on the polarisation, it reflects 70% across c and 68% along c, a contrast of 3 points by the unrounded values.", "The absorption of a small sphere of it in water has no strong, clear peak between 0.5 and 5 eV, but rises to 116 μm² per μm³ by 5 eV. The sphere's plasmon needs ε₁ near −3.5 and a small ε₂.", "The remaining notes are on the crystal's structure and ground state.", "The ground state leaves out spin–orbit coupling, which is strong on Rh, and can change or remove the moments, and with them the order and any gap."]}, "run_times": {"this_property": ["r²SCAN single point with independent-particle optics (8 atoms, 968 k-points, 484-point k-mesh for the optics, 146 bands, k·p interpolation between the k-points, spin-polarised): 4.3 min on 4 vCPUs (Intel Xeon)."]}}